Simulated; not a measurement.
{"formula": "C20H14N2O8", "space_group": "P-1", "property": "point defect", "of": {"defect": "O vacancy", "site": ["O", "2i", 0.4095, 0.4147, 0.3936]}, "method": {"name": "r²SCAN+rVV10 supercell at one k-point, searched from several starting structures in PBEsol, corrected for its size, and set against HSE06's band edges", "program": "VASP 6.6.1, with our DFT code for the band edges and the permittivity, and pydefect 0.10.1 for the correction", "known_error": "Seven anion vacancies' levels were 0.6 eV from measured ones on average; formation energies were 0.5 eV off for Schottky and Frenkel pairs, nearly all in halides, and a like calculation of neutral oxygen vacancies was 0.8 eV off."}, "notes": ["Charges from +2 to −2 were calculated, in a supercell of 132 atoms whose images lie 10.9 Å apart. There, at one mean-value k-point, away from Γ, VASP relaxed 15 defect structures with PBEsol, and then, with r²SCAN+rVV10, the best at each charge that the defect held. A relaxation stops, often at its first step in the second functional, once it is predicted to gain under 4 meV more in the first or 8 meV in the second, and that gain is counted. One that runs out of steps may have up to 50 meV left. The size correction (after Kumagai and Oba) uses a static permittivity of 3.3 to 8.5 by axis. Of three sites it is on the one that is lowest at a charge of 0, by 0.17 and 1.67 eV in PBEsol. Its other charges were started only there, and on another site its levels may differ. Of the four sites that O has, only three were calculated.", "Only the nearest neighbours are listed, so longer bonds may be left out."], "caution": "Some of these results are doubtful; see the notes after them.", "structure": {"cell": {"a": 3.629, "b": 10.012, "c": 12.196, "alpha": 67.95, "beta": 83.53, "gamma": 84.18}, "sites": [["C", "2i", 0.034, 0.2123, 0.2861], ["C", "2i", 0.0462, 0.659, 0.321], ["C", "2i", 0.0966, 0.9774, 0.4589], ["C", "2i", 0.1134, 0.7295, 0.1888], ["C", "2i", 0.1142, 0.29, 0.1677], ["C", "2i", 0.1684, 0.0673, 0.3347], ["C", "2i", 0.2879, 0.5373, 0.3171], ["C", "2i", 0.3677, 0.6018, 0.1907], ["C", "2i", 0.3788, 0.0071, 0.2588], ["C", "2i", 0.4502, 0.0898, 0.1403], ["H", "2i", 0.015, 0.4016, 0.1253], ["H", "2i", 0.1345, 0.7344, 0.6615], ["H", "2i", 0.2092, 0.8664, 0.4832], ["H", "2i", 0.2754, 0.3869, 0.4774], ["H", "2i", 0.3796, 0.2961, 0.0092], ["H", "2i", 0.3846, 0.9501, 0.9219], ["H", "2i", 0.4926, 0.8962, 0.2929], ["O", "2i", 0.005, 0.8409, 0.1117], ["O", "2i", 0.1418, 0.3043, 0.6015], ["O", "2i", 0.4095, 0.4147, 0.3936], ["O", "2i", 0.4344, 0.4323, 0.8861], ["N", "2i", 0.3186, 0.2281, 0.0985]], "relaxed_in": "r²SCAN+rVV10", "starting_structure": "a measured one from the Crystallography Open Database"}, "values": {"host_band_gap_eV": 2.29, "stable_charges": [0], "transition_levels": [], "formation_energy_with_fermi_level_at_valence_band_top_eV": {"0": 0.6}, "formation_energy_with_fermi_level_in_mid_gap_eV": 0.6, "growth_for_these_energies": {"chemical_potentials_from_elements_at_0_K_eV": {"O": -2.08}, "in_equilibrium_with": ["the phases into which the crystal would decompose, in its place", "elemental C", "solid H₂O from the Materials Project", "solid NH₄HCO₃ from the Materials Project", "solid CO₂ from the Materials Project"]}}, "ground_state": {"method": "r²SCAN+rVV10", "program": "our DFT code", "energy_above_hull_meV_per_atom": 295, "magnetic_order": "none"}, "notes_on_the_results": {"notes": ["Aligned by the mean electrostatic potential, HSE06's valence-band top lies 0.76 eV below r²SCAN+rVV10's, and its conduction-band bottom 0.34 eV above r²SCAN+rVV10's, whose gap is 1.18 eV with the supercell's settings. Unless it is said below, a deep level stays put while those edges move, so its depth changes by that edge's shift.", "The defect is neutral at every Fermi level, with no level in the gap.", "At a charge of 0, one H atom nearby moves 1.0 Å, into the empty site, and then has 1 C at 1.08 Å.", "By these energies the crystal can't form from H₂, N₂ and O₂ at 1000 K and 1 bar (−0.71 eV for H, −1.03 eV for N and −1.10 eV for O), so, of the growths that its competing phases allow, the one that needs the least of those gases is taken, whether or not it is the best. These energies put the crystal 295 meV per atom above its competing phases of other formulas, so it is taken as level with them, which narrows the chemical potentials' range or fixes them.", "No growth is in equilibrium with so unstable a crystal. Its own atoms' chemical potentials are on average 0.30 eV higher than those that are used, and one element's may be many times that, which would shift the formation energies, but not the levels.", "The remaining notes are on the crystal's structure and ground state.", "Its volume ends 6% smaller than in the measured structure from which it began. The calculation leaves out thermal and zero-point expansion.", "In our tests on crystals of molecules, so narrow a gap in r²SCAN+rVV10 was typically 25 to 40% narrower than HSE06's, which may itself be too narrow."]}, "run_times": {"this_property": ["Our DFT code, r²SCAN single point, 2 runs (44 atoms): 5 s (32 k-points) and 15 s (108 k-points) on 16 vCPUs (AMD EPYC).", "Our DFT code, r²SCAN single point with band energies, 3 runs (44 atoms): from 5 s (48 k-points, bands at 4 k-points) to 20 s (32 k-points, bands at 106 k-points) on 16 vCPUs (AMD EPYC), summing to 37 s.", "Our DFT code, HSE06 single point with band energies (44 atoms, 48 k-points, bands at 2 k-points): 3.6 min on 32 vCPUs (Intel Xeon).", "Our DFT code, r²SCAN DFPT Γ-point phonons, permittivity and Born charges with their ground state (44 atoms, 60 k-points, further k-points of its own for the field's response): 96 s on 16 vCPUs (AMD EPYC).", "pydefect, finite-size charge corrections, 10 runs: 2 to 3 s each on 4 vCPUs (AMD EPYC), summing to 26 s.", "Its runs, timed or not, include those on the perfect crystal, and any on an element, but not those behind its hull of competing phases."]}}